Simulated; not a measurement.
{"material": "amorphous Ca₂Sc₂O₅ on SiGe", "family": "amorphous insulators on silicon, germanium and other cubic channels", "design": {"channel": "SiGe", "host": "Ca", "guest": "Sc", "share": 0.5, "nitrogen": 0}, "what": "one periodic stack of amorphous Ca₂Sc₂O₅ and SiGe(001), with two interfaces", "formula": "Ca28Sc28Ge44O86Si44", "method": "A stack is periodic, with two abrupt interfaces on SiGe(001), and has no native oxide, interlayer, hydrogen or fixed charge. The insulator has just enough extra anions to take the electrons of the faces' cut bonds. The channel is an unstrained, ordered cell of eight atoms, and not a random alloy. The insulator was melted and quenched between the faces by the learned potential PET-MAD, with every mass set to 25 u, under restraints that keep the channel whole, its back bonds free of anions, the anions apart and the film unpolarised. Then r²SCAN relaxed it for up to about eight steps at one k-point, with the channel's inner planes held, and lined up the two sides by the potentials at their atoms. The insulator's edges are medians over 6 cells of the glass alone, which PET-MAD quenched and r²SCAN relaxed. They are from PBE0 with 1/ε∞ of exact exchange, in one snapshot of PET-MAD's zero-point and 300 K vibrations. The channel's edges are HSE06's at r²SCAN's lattice, with the valence edge raised as spin–orbit coupling raises r²SCAN's. The code is our DFT code, but for the channel's lattice and spin–orbit shift and the glass's ε∞, which are VASP's.", "check_against_measurements": {"summary": "This method failed its check, against internal photoemission from one group on 12 channels and photoemission from seven groups on silicon. Between channels, a change in the insulator's conduction edge over the channel's valence edge was 0.68 eV off (root mean square), where 0.5 was allowed and predicting no change gives 0.70. A change of insulator was 0.69 eV off for electrons, against 0.64, and 0.87 for holes, against 0.92. Without silica, both were about twice as far off as predicting no change. Against internal photoemission, the conduction edges of insulators other than silica lay 0.5 eV too low on silicon, on average, and 0.5 eV too high on germanium. Barriers for holes were 0.7 eV too high on average, and Al₂O₃'s and HfO₂'s on silicon 0.9 to 2.3 eV too high. Nine of the alloy channels weren't compared, SiGe among them. The channel's gap, which the barrier for electrons subtracts, is unchecked, as are the density, the permittivity and the bonds.", "properties": {}}, "caveats": ["The potential feels no long-range field, and it sets where the ions near the interface end up, and so the interface's dipole. Melting eight pairs again in r²SCAN moved their mean barriers by up to 0.7 eV, and the standard errors leave that out.", "A stack has a gap if r²SCAN gives it over 0.3 eV at its one k-point. The others are averaged in, and the mean is unsound if they are the majority.", "By our own rule, a cell is partly crystallised if its cations' strongest Bragg peak is over half a perfect crystal's. Glassy ones have 0.15 to 0.4 of it, and some lie between.", "The hybrid's gaps of these glasses can miss those of real films by about 2 eV either way. Silica's is 9.9 eV against a measured 8.9 (Afanas'ev and Stesmans, 2000)."], "this_stack": {"electron_barrier_ev": 2.795, "hole_barrier_ev": 1.975, "r2scan_gap_at_one_k_point_ev": 0.402}, "mean_of_all_stacks": {"electron_barrier_ev": 2.168, "hole_barrier_ev": 2.602, "percent_with_a_gap": 100.0}, "partly_crystallised": false, "strongest_bragg_peak_of_the_cations": 0.18, "mean_atom_of_the_channel_faces": {"bonds_to_insulator_anions": 1.938, "bonds_to_insulator_cations": 0.0, "bonds_along_the_face": 0.0, "share_with_under_four_bonds": 0.062}, "largest_force_left_ev_angstrom": 0.062, "quench_ps": 14.1, "structure_from_learned_potential": {"lattice_angstrom": [[11.106, 0.0, 0.0], [0.0, 11.106, 0.0], [0.0, 0.0, 33.363]], "sites_fractional": [["Si", 0.0151, 0.0091, 0.413], ["Ge", 0.2215, 0.2277, 0.4149], ["Si", 0.9877, 0.4892, 0.4196], ["Ge", 0.2943, 0.7698, 0.4186], ["Si", 0.4961, 0.9919, 0.417], ["Ge", 0.789, 0.2625, 0.4102], ["Si", 0.538, 0.5108, 0.4191], ["Ge", 0.7448, 0.7416, 0.4234], ["Si", 0.1181, 0.3794, 0.3752], ["Ge", 0.3789, 0.1231, 0.3753], ["Si", 0.1317, 0.8699, 0.3764], ["Ge", 0.3932, 0.6177, 0.3763], ["Si", 0.6314, 0.3739, 0.3745], ["Ge", 0.8922, 0.1202, 0.3683], ["Si", 0.6297, 0.8731, 0.3763], ["Ge", 0.8792, 0.629, 0.3771], ["Si", 0.0089, 0.2552, 0.3307], ["Ge", 0.2487, 1.0, 0.3333], ["Si", 0.0063, 0.7482, 0.3346], ["Ge", 0.2499, 0.5027, 0.335], ["Si", 0.5038, 0.2497, 0.3343], ["Ge", 0.7465, 0.9999, 0.3328], ["Si", 0.5069, 0.7507, 0.3337], ["Ge", 0.7516, 0.5042, 0.3334], ["Si", 0.1223, 0.125, 0.2913], ["Ge", 0.3778, 0.375, 0.2913], ["Si", 0.1223, 0.625, 0.2913], ["Ge", 0.3778, 0.875, 0.2913], ["Si", 0.6223, 0.125, 0.2913], ["Ge", 0.8778, 0.375, 0.2913], ["Si", 0.6223, 0.625, 0.2913], ["Ge", 0.8778, 0.875, 0.2913], ["Si", 0.0027, 0.0, 0.2497], ["Ge", 0.2472, 0.25, 0.2497], ["Si", 0.0027, 0.5, 0.2497], ["Ge", 0.2472, 0.75, 0.2497], ["Si", 0.5027, 0.0, 0.2497], ["Ge", 0.7472, 0.25, 0.2497], ["Si", 0.5027, 0.5, 0.2497], ["Ge", 0.7472, 0.75, 0.2497], ["Si", 0.1223, 0.375, 0.2081], ["Ge", 0.3778, 0.125, 0.2081], ["Si", 0.1223, 0.875, 0.2081], ["Ge", 0.3778, 0.625, 0.2081], ["Si", 0.6223, 0.375, 0.2081], ["Ge", 0.8778, 0.125, 0.2081], ["Si", 0.6223, 0.875, 0.2081], ["Ge", 0.8778, 0.625, 0.2081], ["Si", 0.0027, 0.25, 0.1664], ["Ge", 0.2472, 0.0, 0.1664], ["Si", 0.0027, 0.75, 0.1664], ["Ge", 0.2472, 0.5, 0.1664], ["Si", 0.5027, 0.25, 0.1664], ["Ge", 0.7472, 0.0, 0.1664], ["Si", 0.5027, 0.75, 0.1664], ["Ge", 0.7472, 0.5, 0.1664], ["Si", 0.1223, 0.125, 0.1248], ["Ge", 0.3778, 0.375, 0.1248], ["Si", 0.1223, 0.625, 0.1248], ["Ge", 0.3778, 0.875, 0.1248], ["Si", 0.6223, 0.125, 0.1248], ["Ge", 0.8778, 0.375, 0.1248], ["Si", 0.6223, 0.625, 0.1248], ["Ge", 0.8778, 0.875, 0.1248], ["Si", 0.0041, 0.9992, 0.0809], ["Ge", 0.2493, 0.2457, 0.0806], ["Si", 0.9994, 0.5023, 0.0844], ["Ge", 0.248, 0.7513, 0.083], ["Si", 0.4983, 0.0061, 0.0807], ["Ge", 0.7463, 0.248, 0.083], ["Si", 0.5037, 0.5004, 0.0822], ["Ge", 0.7439, 0.7537, 0.0805], ["Si", 0.1051, 0.3654, 0.0439], ["Ge", 0.3863, 0.1345, 0.0331], ["Si", 0.1298, 0.8761, 0.0386], ["Ge", 0.3807, 0.6288, 0.0413], ["Si", 0.6217, 0.3729, 0.0405], ["Ge", 0.871, 0.1204, 0.0404], ["Si", 0.6098, 0.8771, 0.0381], ["Ge", 0.8872, 0.6327, 0.0409], ["Si", 0.9643, 0.2658, 0.9986], ["Ge", 0.266, 0.9888, 0.9919], ["Si", 0.0361, 0.7281, 0.9975], ["Ge", 0.2296, 0.5035, 0.0088], ["Si", 0.5377, 0.2436, 0.9898], ["Ge", 0.7297, 0.0117, 0.9959], ["Si", 0.469, 0.7726, 0.9953], ["Ge", 0.7657, 0.4911, 0.003], ["Ca", 0.5294, 0.5183, 0.9305], ["O", 0.564, 0.164, 0.5883], ["O", 0.1281, 0.6834, 0.8836], ["O", 0.5122, 0.0188, 0.9096], ["O", 0.4083, 0.884, 0.4352], ["Sc", 0.4121, 0.3849, 0.8581], ["O", 0.7738, 0.5391, 0.5117], ["O", 0.7432, 0.8385, 0.7117], ["O", 0.6798, 0.2376, 0.7627], ["O", 0.6473, 0.3064, 0.5178], ["Sc", 0.5427, 0.2436, 0.717], ["Ca", 0.9752, 0.5054, 0.7741], ["Ca", 0.8276, 0.2932, 0.6784], ["O", 0.0843, 0.6484, 0.805], ["O", 0.0762, 0.4191, 0.899], ["O", 0.7123, 0.727, 0.5746], ["O", 0.2739, 0.4956, 0.7256], ["O", 0.876, 0.3782, 0.9854], ["Ca", 0.6689, 0.6119, 0.698], ["O", 0.0479, 0.5454, 0.459], ["Sc", 0.6172, 0.1681, 0.9012], ["O", 0.0927, 0.9276, 0.5746], ["O", 0.2685, 0.2658, 0.8763], ["O", 0.7742, 0.2564, 0.8996], ["O", 0.5219, 0.7163, 0.9545], ["O", 0.6277, 0.8487, 0.5032], ["O", 0.4965, 0.6957, 0.7188], ["Ca", 0.87, 0.4244, 0.9148], ["O", 0.9403, 0.9477, 0.4484], ["O", 0.4932, 0.443, 0.4595], ["Ca", 0.4204, 0.3434, 0.5904], ["Sc", 0.0235, 0.5704, 0.5221], ["O", 0.571, 0.9034, 0.8071], ["Sc", 0.7114, 0.4158, 0.7613], ["Sc", 0.248, 0.3445, 0.7575], ["O", 0.033, 0.3889, 0.5284], ["Sc", 0.1795, 0.5461, 0.9202], ["O", 0.6362, 0.1388, 0.9785], ["O", 0.028, 0.6897, 0.709], ["Sc", 0.4854, 0.8492, 0.9063], ["O", 0.5085, 0.3045, 0.9472], ["Ca", 0.8212, 0.2362, 0.8317], ["O", 0.0951, 0.3548, 0.7912], ["O", 0.6402, 0.5744, 0.7816], ["O", 0.4117, 0.8714, 0.5523], ["Sc", 0.196, 0.6111, 0.5968], ["Ca", 0.6198, 0.9445, 0.5696], ["Sc", 0.6055, 0.4828, 0.5164], ["Ca", 0.3112, 0.5209, 0.4944], ["O", 0.3591, 0.0512, 0.805], ["O", 0.8439, 0.97, 0.5445], ["O", 0.2711, 0.4361, 0.9631], ["Ca", 0.3513, 0.082, 0.8728], ["O", 0.9383, 0.732, 0.5253], ["Ca", 0.4677, 0.669, 0.5906], ["O", 0.7798, 0.9587, 0.95], ["O", 0.5734, 0.4876, 0.8659], ["Ca", 0.8967, 0.0878, 0.9075], ["O", 0.6243, 0.6229, 0.4306], ["O", 0.414, 0.2502, 0.7584], ["Sc", 0.1128, 0.3106, 0.8494], ["O", 0.5966, 0.4558, 0.5755], ["Ca", 0.7943, 0.7505, 0.9305], ["O", 0.5793, 0.5955, 0.6407], ["Sc", 0.2429, 0.6119, 0.8367], ["Sc", 0.7115, 0.5732, 0.8394], ["O", 0.4814, 0.6268, 0.5205], ["Ca", 0.1176, 0.8664, 0.9092], ["Sc", 0.7599, 0.7201, 0.5176], ["O", 0.6401, 0.7835, 0.884], ["O", 0.8008, 0.747, 0.8144], ["O", 0.9999, 0.1836, 0.8582], ["O", 0.1137, 0.2243, 0.5847], ["Ca", 0.4177, 0.4911, 0.6745], ["O", 0.2174, 0.034, 0.9433], ["Sc", 0.7115, 0.9787, 0.6722], ["Ca", 0.4676, 0.2433, 0.4855], ["O", 0.423, 0.2788, 0.6576], ["O", 0.5776, 0.4248, 0.7161], ["O", 0.3681, 0.866, 0.9761], ["Sc", 0.3884, 0.874, 0.8065], ["Sc", 0.325, 0.0797, 0.7451], ["O", 0.7987, 0.4004, 0.619], ["Ca", 0.4447, 0.5512, 0.7657], ["O", 0.0107, 0.204, 0.9583], ["O", 0.5104, 0.2275, 0.8581], ["Sc", 0.9821, 0.3583, 0.5956], ["O", 0.2845, 0.7596, 0.6196], ["Ca", 0.0425, 0.9004, 0.5066], ["O", 0.8412, 0.4585, 0.7208], ["Ca", 0.9813, 0.5275, 0.6707], ["Sc", 0.6914, 0.2878, 0.5782], ["Sc", 0.7288, 0.8886, 0.8473], ["O", 0.262, 0.2742, 0.4627], ["O", 0.2044, 0.1942, 0.7227], ["O", 0.1181, 0.1059, 0.4257], ["O", 0.9225, 0.8714, 0.8764], ["Sc", 0.487, 0.1096, 0.643], ["O", 0.3207, 0.4478, 0.8118], ["Sc", 0.1639, 0.2623, 0.5259], ["Ca", 0.1983, 0.2543, 0.9392], ["O", 0.7197, 0.068, 0.8533], ["Ca", 0.5589, 0.1183, 0.8041], ["O", 0.3348, 0.332, 0.5314], ["O", 0.7274, 0.5451, 0.9551], ["O", 0.0165, 0.3276, 0.6537], ["O", 0.3198, 0.0436, 0.6291], ["Ca", 0.753, 0.004, 0.4788], ["O", 0.133, 0.6204, 0.9826], ["O", 0.8149, 0.4363, 0.8128], ["O", 0.5763, 0.9363, 0.637], ["O", 0.187, 0.6155, 0.5377], ["O", 0.988, 0.7858, 0.957], ["O", 0.3296, 0.5341, 0.8884], ["Ca", 0.649, 0.7721, 0.7663], ["O", 0.3314, 0.5116, 0.6112], ["O", 0.8627, 0.2334, 0.5659], ["O", 0.5487, 0.0698, 0.4532], ["Sc", 0.9835, 0.0894, 0.5652], ["O", 0.6745, 0.1572, 0.6733], ["O", 0.7773, 0.1886, 0.4555], ["O", 0.3035, 0.8926, 0.7442], ["Ca", 0.8537, 0.3204, 0.5006], ["Ca", 0.4232, 0.8575, 0.6887], ["O", 0.3407, 0.6986, 0.7986], ["O", 0.8725, 0.9318, 0.6483], ["O", 0.0271, 0.5439, 0.5984], ["Ca", 0.1973, 0.2131, 0.6558], ["Sc", 0.9585, 0.7133, 0.8485], ["O", 0.3456, 0.867, 0.8679], ["Sc", 0.7225, 0.5681, 0.6093], ["O", 0.0617, 0.1134, 0.5142], ["O", 0.8521, 0.6047, 0.8798], ["Ca", 0.199, 0.7077, 0.746], ["Sc", 0.8976, 0.7912, 0.6867], ["O", 0.4698, 0.0613, 0.706], ["O", 0.888, 0.3836, 0.4308], ["Sc", 0.4532, 0.7938, 0.5007], ["Ca", 0.9053, 0.8193, 0.5908], ["O", 0.2913, 0.7193, 0.4682], ["Sc", 0.2695, 0.9155, 0.5919], ["O", 0.8358, 0.6623, 0.6506]]}, "structure_after_r2scan": {"lattice_angstrom": [[11.106, 0.0, 0.0], [0.0, 11.106, 0.0], [0.0, 0.0, 33.363]], "sites_fractional": [["Si", 0.0087, 0.0089, 0.4149], ["Ge", 0.2148, 0.2265, 0.4164], ["Si", 0.9844, 0.4861, 0.4224], ["Ge", 0.2849, 0.7709, 0.4199], ["Si", 0.4905, 0.9899, 0.4192], ["Ge", 0.7834, 0.2613, 0.4124], ["Si", 0.5297, 0.5092, 0.4203], ["Ge", 0.7392, 0.7364, 0.4276], ["Si", 0.1155, 0.3788, 0.3752], ["Ge", 0.376, 0.1233, 0.3755], ["Si", 0.1266, 0.8704, 0.3769], ["Ge", 0.387, 0.6194, 0.3774], ["Si", 0.6276, 0.3732, 0.3757], ["Ge", 0.8856, 0.1197, 0.3694], ["Si", 0.6281, 0.8704, 0.3773], ["Ge", 0.8766, 0.6287, 0.3778], ["Si", 0.0052, 0.2527, 0.3318], ["Ge", 0.2463, 0.9984, 0.3341], ["Si", 0.0039, 0.7469, 0.3349], ["Ge", 0.2481, 0.5015, 0.3351], ["Si", 0.5026, 0.2495, 0.3345], ["Ge", 0.7432, 0.9971, 0.3333], ["Si", 0.5048, 0.7505, 0.3348], ["Ge", 0.7509, 0.5024, 0.3346], ["Si", 0.1223, 0.125, 0.2913], ["Ge", 0.3778, 0.375, 0.2913], ["Si", 0.1223, 0.625, 0.2913], ["Ge", 0.3778, 0.875, 0.2913], ["Si", 0.6223, 0.125, 0.2913], ["Ge", 0.8778, 0.375, 0.2913], ["Si", 0.6223, 0.625, 0.2913], ["Ge", 0.8778, 0.875, 0.2913], ["Si", 0.0027, 0.0, 0.2497], ["Ge", 0.2472, 0.25, 0.2497], ["Si", 0.0027, 0.5, 0.2497], ["Ge", 0.2472, 0.75, 0.2497], ["Si", 0.5027, 0.0, 0.2497], ["Ge", 0.7472, 0.25, 0.2497], ["Si", 0.5027, 0.5, 0.2497], ["Ge", 0.7472, 0.75, 0.2497], ["Si", 0.1223, 0.375, 0.2081], ["Ge", 0.3778, 0.125, 0.2081], ["Si", 0.1223, 0.875, 0.2081], ["Ge", 0.3778, 0.625, 0.2081], ["Si", 0.6223, 0.375, 0.2081], ["Ge", 0.8778, 0.125, 0.2081], ["Si", 0.6223, 0.875, 0.2081], ["Ge", 0.8778, 0.625, 0.2081], ["Si", 0.0027, 0.25, 0.1664], ["Ge", 0.2472, 0.0, 0.1664], ["Si", 0.0027, 0.75, 0.1664], ["Ge", 0.2472, 0.5, 0.1664], ["Si", 0.5027, 0.25, 0.1664], ["Ge", 0.7472, 0.0, 0.1664], ["Si", 0.5027, 0.75, 0.1664], ["Ge", 0.7472, 0.5, 0.1664], ["Si", 0.1223, 0.125, 0.1248], ["Ge", 0.3778, 0.375, 0.1248], ["Si", 0.1223, 0.625, 0.1248], ["Ge", 0.3778, 0.875, 0.1248], ["Si", 0.6223, 0.125, 0.1248], ["Ge", 0.8778, 0.375, 0.1248], ["Si", 0.6223, 0.625, 0.1248], ["Ge", 0.8778, 0.875, 0.1248], ["Si", 0.0021, 0.0007, 0.0819], ["Ge", 0.2484, 0.247, 0.0815], ["Si", 0.998, 0.5033, 0.0848], ["Ge", 0.2461, 0.7529, 0.0838], ["Si", 0.4974, 0.0057, 0.0814], ["Ge", 0.7453, 0.2493, 0.0839], ["Si", 0.5024, 0.5011, 0.0831], ["Ge", 0.7439, 0.7537, 0.0815], ["Si", 0.1053, 0.3668, 0.0448], ["Ge", 0.3831, 0.1348, 0.0344], ["Si", 0.1263, 0.8773, 0.0399], ["Ge", 0.3777, 0.628, 0.0428], ["Si", 0.6206, 0.3743, 0.0417], ["Ge", 0.8707, 0.1223, 0.0415], ["Si", 0.6099, 0.8758, 0.0394], ["Ge", 0.8853, 0.6338, 0.0414], ["Si", 0.9649, 0.268, 0.0003], ["Ge", 0.2621, 0.9883, 0.9941], ["Si", 0.0339, 0.7307, 0.9989], ["Ge", 0.2274, 0.5055, 0.0099], ["Si", 0.5344, 0.2433, 0.9927], ["Ge", 0.7273, 0.0132, 0.9984], ["Si", 0.4664, 0.7713, 0.9981], ["Ge", 0.7645, 0.4906, 0.0044], ["Ca", 0.5219, 0.5165, 0.9323], ["O", 0.5477, 0.1645, 0.5906], ["O", 0.1174, 0.6805, 0.8838], ["O", 0.5017, 0.0211, 0.9141], ["O", 0.3998, 0.8834, 0.4358], ["Sc", 0.4045, 0.3845, 0.8588], ["O", 0.7559, 0.5354, 0.5145], ["O", 0.735, 0.8406, 0.7139], ["O", 0.6659, 0.2361, 0.7641], ["O", 0.6302, 0.3049, 0.5189], ["Sc", 0.5287, 0.2405, 0.7181], ["Ca", 0.9648, 0.4968, 0.7743], ["Ca", 0.8107, 0.2923, 0.6782], ["O", 0.0679, 0.6436, 0.8052], ["O", 0.0679, 0.4162, 0.9016], ["O", 0.696, 0.7251, 0.5758], ["O", 0.2625, 0.4951, 0.7277], ["O", 0.8755, 0.3786, 0.9869], ["Ca", 0.653, 0.6128, 0.6988], ["O", 0.0456, 0.5394, 0.4618], ["Sc", 0.6104, 0.1648, 0.902], ["O", 0.0774, 0.9221, 0.5759], ["O", 0.2612, 0.2645, 0.8782], ["O", 0.7675, 0.2535, 0.9024], ["O", 0.5131, 0.7128, 0.957], ["O", 0.6135, 0.8459, 0.5047], ["O", 0.4883, 0.7045, 0.7224], ["Ca", 0.8606, 0.4239, 0.9155], ["O", 0.9346, 0.9476, 0.4504], ["O", 0.4794, 0.4425, 0.4602], ["Ca", 0.4029, 0.3395, 0.592], ["Sc", 0.0115, 0.5675, 0.5274], ["O", 0.5573, 0.9011, 0.8102], ["Sc", 0.6977, 0.4138, 0.7617], ["Sc", 0.2408, 0.3436, 0.7597], ["O", 0.018, 0.3846, 0.5301], ["Sc", 0.1704, 0.5465, 0.921], ["O", 0.6344, 0.1404, 0.9822], ["O", 0.0166, 0.6886, 0.7074], ["Sc", 0.4755, 0.8515, 0.9096], ["O", 0.5, 0.3042, 0.9508], ["Ca", 0.8113, 0.2324, 0.8327], ["O", 0.0895, 0.3561, 0.7948], ["O", 0.6292, 0.5731, 0.7829], ["O", 0.3971, 0.8697, 0.554], ["Sc", 0.1813, 0.6103, 0.5992], ["Ca", 0.6042, 0.938, 0.5716], ["Sc", 0.5863, 0.4811, 0.518], ["Ca", 0.2916, 0.5199, 0.4947], ["O", 0.344, 0.0485, 0.8075], ["O", 0.8306, 0.9667, 0.5454], ["O", 0.2691, 0.4411, 0.9641], ["Ca", 0.3441, 0.0819, 0.8746], ["O", 0.9244, 0.7281, 0.5271], ["Ca", 0.4496, 0.6638, 0.5916], ["O", 0.779, 0.9607, 0.953], ["O", 0.5652, 0.4863, 0.8684], ["Ca", 0.8912, 0.0876, 0.9097], ["O", 0.6206, 0.6169, 0.4326], ["O", 0.4028, 0.2435, 0.7611], ["Sc", 0.1038, 0.3061, 0.8522], ["O", 0.5772, 0.4538, 0.577], ["Ca", 0.793, 0.7536, 0.9305], ["O", 0.561, 0.5931, 0.6423], ["Sc", 0.2263, 0.6025, 0.8362], ["Sc", 0.7026, 0.5685, 0.8396], ["O", 0.464, 0.6253, 0.5214], ["Ca", 0.1133, 0.8651, 0.908], ["Sc", 0.7457, 0.717, 0.5189], ["O", 0.6325, 0.792, 0.8887], ["O", 0.7858, 0.7443, 0.817], ["O", 0.9899, 0.1799, 0.86], ["O", 0.0985, 0.2193, 0.5855], ["Ca", 0.4021, 0.4833, 0.6755], ["O", 0.2133, 0.0316, 0.9459], ["Sc", 0.6966, 0.9774, 0.6737], ["Ca", 0.4548, 0.2417, 0.4868], ["O", 0.4069, 0.2753, 0.6599], ["O", 0.5612, 0.4237, 0.7179], ["O", 0.3665, 0.867, 0.9802], ["Sc", 0.374, 0.8722, 0.8087], ["Sc", 0.3101, 0.0773, 0.7469], ["O", 0.7839, 0.3995, 0.619], ["Ca", 0.433, 0.5566, 0.7663], ["O", 0.0134, 0.2039, 0.9608], ["O", 0.5008, 0.2254, 0.8601], ["Sc", 0.9662, 0.3529, 0.5957], ["O", 0.2711, 0.7578, 0.6215], ["Ca", 0.0371, 0.8905, 0.5078], ["O", 0.8285, 0.4544, 0.7215], ["Ca", 0.962, 0.5254, 0.6705], ["Sc", 0.6752, 0.2861, 0.5789], ["Sc", 0.7151, 0.8886, 0.8487], ["O", 0.2519, 0.2747, 0.464], ["O", 0.1913, 0.1947, 0.7249], ["O", 0.1109, 0.1069, 0.4268], ["O", 0.9125, 0.8686, 0.8784], ["Sc", 0.4704, 0.1064, 0.6445], ["O", 0.316, 0.4458, 0.8119], ["Sc", 0.1502, 0.2582, 0.5271], ["Ca", 0.201, 0.2559, 0.9413], ["O", 0.7077, 0.0685, 0.8553], ["Ca", 0.5436, 0.1181, 0.8048], ["O", 0.3206, 0.3305, 0.5327], ["O", 0.7223, 0.5443, 0.9572], ["O", 0.0011, 0.3251, 0.6542], ["O", 0.303, 0.0393, 0.6316], ["Ca", 0.745, 0.0023, 0.4817], ["O", 0.13, 0.6224, 0.9851], ["O", 0.8036, 0.4314, 0.8135], ["O", 0.5602, 0.9347, 0.639], ["O", 0.1761, 0.6151, 0.5402], ["O", 0.9869, 0.7868, 0.9581], ["O", 0.3169, 0.5297, 0.8882], ["Ca", 0.6373, 0.7735, 0.7677], ["O", 0.313, 0.5073, 0.6135], ["O", 0.8476, 0.2294, 0.5664], ["O", 0.5396, 0.0672, 0.4559], ["Sc", 0.9709, 0.0845, 0.565], ["O", 0.6588, 0.1555, 0.6751], ["O", 0.7699, 0.1881, 0.4576], ["O", 0.2875, 0.8915, 0.7463], ["Ca", 0.8358, 0.3261, 0.5024], ["Ca", 0.4063, 0.8571, 0.6897], ["O", 0.3228, 0.6981, 0.8005], ["O", 0.8549, 0.93, 0.6484], ["O", 0.0107, 0.5428, 0.597], ["Ca", 0.1805, 0.2095, 0.6578], ["Sc", 0.9459, 0.7114, 0.8488], ["O", 0.335, 0.8688, 0.8714], ["Sc", 0.7041, 0.5668, 0.61], ["O", 0.0573, 0.1048, 0.5151], ["O", 0.8423, 0.6021, 0.881], ["Ca", 0.1814, 0.7093, 0.7471], ["Sc", 0.8839, 0.7903, 0.6866], ["O", 0.455, 0.059, 0.7078], ["O", 0.8819, 0.3834, 0.4323], ["Sc", 0.4395, 0.7929, 0.5024], ["Ca", 0.8904, 0.8177, 0.5913], ["O", 0.274, 0.724, 0.4697], ["Sc", 0.2545, 0.9128, 0.5935], ["O", 0.8167, 0.6594, 0.652]]}, "definitions": "The barrier for holes is the channel's valence edge less the insulator's, and that for electrons is the insulator's conduction edge less the channel's. By our own rule, the glass's valence edge passes over one filled level for every 20 anions, which in oxides usually puts it 0.2 to 0.7 eV under the highest, and with nitrogen can put it further. Its conduction edge passes over up to as many empty levels that are spread over fewer than ten atoms.", "run_times": ["r²SCAN and HSE06 on the channel's crystal in our DFT code (8 atoms): 40 s on 16 vCPUs (AMD EPYC).", "melt, quench and vibrations of the glass with PET-MAD, 6 runs (108 atoms): 1,427 to 1,481 s each on 4 vCPUs (Intel Xeon).", "r²SCAN relaxation of the glass in our DFT code, 6 runs (108 atoms): 115 to 456 s each on 16 vCPUs (AMD EPYC).", "levels of the glass in our DFT code, once with HSE06 and twice with dielectric-dependent PBE0, 6 runs (108 atoms): 247 to 586 s each on 16 vCPUs (AMD EPYC, Intel Xeon).", "melt and quench of the insulator on the channel with PET-MAD, 10 runs (230 atoms): 980 to 1,509 s each on 16 vCPUs (AMD EPYC, Intel Xeon).", "r²SCAN relaxation of the stack in our DFT code, 10 runs (230 atoms): 177 to 952 s each on 16 vCPUs (AMD EPYC, Intel Xeon)."]}